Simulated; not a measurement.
{"formula": "Na2ZrMo3O12", "space_group": "C2/c", "property": "band gap under pressure", "method": {"name": "r²SCAN, from cells of slightly less and more volume with the shape and atoms relaxed, at 0 K", "program": "dft", "known_error": "In our tests of r²SCAN on nine mostly stiff crystals without moments, the gap's dE/d ln V was on average 1.0 eV from the measured one and its dE/dP 7 meV per GPa, though a soft crystal's error per GPa can be many times that."}, "notes": ["The remaining notes are on the crystal's structure and ground state.", "A real form can lie above another if it is made at high pressure or temperature. DFT can also misrank two forms, as r²SCAN puts rutile above anatase, and hcp Co above bcc.", "In a wide-gap oxide of Ti, V, Nb, Ta, Mo or W, the gap in r²SCAN is typically 0 to 15% below the measured edge of absorption, by our tests."], "caution": "Some of these results are doubtful; see the notes after them.", "values": {"gap_slope_with_pressure_meV_per_GPa": -32.5, "gap_slope_with_log_volume_eV": 1.74, "least_direct_gap_slope_with_log_volume_eV": null, "hydrostatic_bulk_modulus_GPa": 53.4}, "structure": {"cell": {"a": 16.334, "b": 11.291, "c": 5.014, "beta": 103.75}, "sites": [["Na", "8f", 0.1625, 0.12, 0.4069], ["Zr", "4e", 0, 0.3742, 0.25], ["Mo", "4e", 0, 0.8562, 0.25], ["Mo", "8f", 0.1633, 0.3933, 0.8946], ["O", "8f", 0.0492, 0.23, 0.5222], ["O", "8f", 0.0731, 0.4619, 0.624], ["O", "8f", 0.0785, 0.0561, 0.9462], ["O", "8f", 0.103, 0.3092, 0.0869], ["O", "8f", 0.2184, 0.2958, 0.7441], ["O", "8f", 0.2323, 0.4705, 0.1628]], "relaxed_in": "r²SCAN", "starting_structure": "a measured one from the Crystallography Open Database"}, "ground_state": {"method": "r²SCAN", "program": "dft", "energy_above_hull_meV_per_atom": 7, "band_gap_eV": 3.13, "magnetic_order": "none"}, "notes_on_the_results": {"notes": ["With 2% less and more volume (steps of 0.02 in ln V), and the shape and atoms relaxed, the pressure changes by +1.16 and −0.98 GPa, which is a bulk modulus of 53.4 GPa. Each 1% of volume changes a by 0.31%, b by 0.45% and c by 0.18%, and the angles too.", "The r²SCAN gap changes by −32 meV when squeezed and by +37 meV when stretched, so dE/d ln V is 1.74 eV and dE/dP is −32.5 meV per GPa.", "The least direct gap changes by −50 meV when squeezed and by +19 meV when stretched. Those make no single slope. The squeezed side alone gives a dE/d ln V of 2.50 eV and the stretched side 0.96, and neither counts as a result.", "The remaining notes are on the crystal's structure and ground state.", "The crystal lies 7 meV per atom above another structure of this formula, one built by analogy with a form of Na₂ThMo₃O₁₂, in space group C2/c too but with its atoms arranged differently."]}, "run_times": {"this_property": ["r²SCAN relaxation in a fixed cell, 9 runs (36 atoms, 96 k-points): from 34 s (4 steps) to 2.3 min (7 steps) on 16 vCPUs, summing to 10 min.", "r²SCAN single point with band energies, 3 runs (36 atoms, 24 k-points, bands at 52 k-points): 14 to 18 s each on 16 vCPUs, summing to 49 s.", "Together these used 3.0 vCPU-hours."]}}